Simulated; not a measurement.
{"formula": "VMnRu", "space_group": "P3m1", "property": "orbital make-up of the electronic states", "method": {"name": "r²SCAN, with Löwdin's projections of the states", "program": "our DFT code", "known_error": "In our tests on 61 crystals, our DFT code and VASP agreed within 0.05 eV on a centre and 1 point on a share nine times in ten, but another choice of orbitals often changes a share by 10 to 60% of itself, and typically moves a centre by 0.1 eV, or by 0.3 for an early metal's d and 0.7 for a metal's p."}, "notes": ["Our DFT code projects the states on free atoms' orbitals, made orthogonal by Löwdin's method, and our own script averages over energy, so counts and shares are approximate.", "A shell's centre is the mean energy of the middle 80% of its filled states, over all its element's atoms, and its marks are the means around their 10% and 90% points. Its count includes its share of the bonds, so a formally empty shell has one too.", "Energies are from the Fermi level, and states are counted down to −12 eV, or −17 for V 3d. A shell may have gaps between its marks, so its centre is a mean and needn't be a level. Weight in a distant band can pull a mark far out, and the centre too.", "Densities of states are of both spins, and are converged to about 5%, except beside narrow peaks and in dips. Those at the Fermi level are averaged over about 0.1 eV, so beside a steep edge they take in its tail.", "The rest of the states lies in shells that aren't named, such as most elements' outer s, or in no orbital, as between the atoms. Most metals' empty p shells aren't projected on, so their neighbours' counts and shares take in part of that weight.", "The remaining notes are on the crystal's structure and ground state.", "r²SCAN can give a metal moments that are too large, or that the real one lacks, and can choose the wrong order.", "r²SCAN's large moments on Mn made several metals' volumes over 5% too large in our tests."], "caution": "The crystal's structure or ground state is in some doubt; see the notes after the results.", "structure": {"cell": {"a": 4.244, "c": 5.17}, "sites": [["V", "1a", 0, 0, 0], ["V", "1b", "1/3", "2/3", 0.3538], ["Mn", "1a", 0, 0, 0.4955], ["Mn", "1c", "2/3", "1/3", 0.6748], ["Ru", "1b", "1/3", "2/3", 0.8509], ["Ru", "1c", "2/3", "1/3", 0.1787]], "relaxed_in": "r²SCAN", "starting_structure": "a calculated one from the Alexandria database"}, "values": {"filled_shells": {"V 3d": {"electrons_per_atom": 3.8, "centre_eV": -2.45, "lower_mark_eV": -4.5, "upper_mark_eV": -0.6}, "Mn 3d": {"electrons_per_atom": 5.7, "centre_eV": -2.75, "lower_mark_eV": -4.6, "upper_mark_eV": -0.8}, "Ru 4d": {"electrons_per_atom": 7.4, "centre_eV": -3.14, "lower_mark_eV": -4.8, "upper_mark_eV": -1.2}}, "states_at_the_fermi_level_per_eV_per_atom": 0.58, "mean_states_per_eV_per_atom_in_ranges_from_the_fermi_level": {"−1.5 to 0 eV": 0.84, "−0.3 to 0 eV": 0.58, "0 to 0.3 eV": 0.67, "0 to 1.5 eV": 1.21}, "shares_at_the_fermi_level_percent": {"V 3d": 35, "Mn 3d": 27, "Ru 4d": 24, "the rest": 14}, "states_at_the_fermi_level_per_eV_per_atom_of_its_element": {"V 3d": 0.61, "Mn 3d": 0.47, "Ru 4d": 0.42}}, "ground_state": {"method": "r²SCAN", "program": "our DFT code", "energy_above_hull_meV_per_atom": 43, "magnetic_order": "ferrimagnetic"}, "notes_on_the_results": {"notes": ["Within 1.5 eV of the Fermi level the density of states, per eV and atom and averaged over about 0.1 eV, is highest (1.83) at +1.25 eV. Within 1.5 eV of the Fermi level it is lowest (0.57) at −0.15 eV.", "The remaining notes are on the crystal's structure and ground state.", "In its magnetic order, a distortion shifts atoms by up to 0.05 Å, which is averaged out in the structure that is given."]}, "run_times": {"this_property": ["Our DFT code, r²SCAN single point with density of states (24 atoms, 175 k-points, 1,053-point k-mesh for the density of states, spin-polarised): 6.7 min on 16 vCPUs (AMD EPYC)."]}}